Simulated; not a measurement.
{"formula": "HfTi3O8", "space_group": "P-1", "property": "point defect", "of": {"defect": "Al on Ti's site", "site": ["Ti", "2i", 0.2349, 0.7904, 0.5234]}, "method": {"name": "HSE06 supercell at one k-point, with the atoms held where r²SCAN left them after a search in PBEsol, and corrected for its size", "program": "VASP 6.6.1, with our DFT code for the band gap and the permittivities, and pydefect 0.10.1 for the correction", "known_error": "Only two deep acceptors' levels were checked, which were 0.06 and 0.13 eV deeper than measured."}, "notes": ["Charges from +1 to −1 were calculated, in a supercell of 96 atoms whose images lie 10.3 Å apart. There, at one mean-value k-point, away from Γ, VASP relaxed nine defect structures with PBEsol, and then, with r²SCAN, the best at each charge that the defect held. A relaxation stops, often at its first step in the second functional, once it is predicted to gain under 4 meV more in the first or 8 meV in the second, and that gain is counted. One that runs out of steps may have up to 50 meV left. The size correction (after Kumagai and Oba) uses a static permittivity of 20 to 37 by axis. Of three sites it is on the one that is lowest at a charge of −1, by 0.21 and 0.27 eV in PBEsol. Its other charges were started only there, and on another site its levels may differ.", "VASP then ran HSE06 on four of the defect's structures and on the perfect cell, with the atoms held. Those are the states that were stable in r²SCAN or might become so, and the hybrid hasn't tested any other charge. The valence-band top is the perfect cell's highest level, moved by r²SCAN's step from its k-point to the true top, and the gap of 4.1 eV is HSE06's by our DFT code. These values leave out spin–orbit coupling, which hardly changes the ground state's gap.", "This Al has no valence electron left to give once the defect's charge is −1, so at +1 the further holes are on the host's atoms, some of which may have formed a new bond. Only the nearest neighbours are listed, so longer bonds may be left out.", "In such a compound of Ti, HSE06's gap may be too wide as well as too narrow, and the levels' depths err with it.", "The remaining notes are on the crystal's structure and ground state.", "The gap in r²SCAN is typically 20 to 30% too narrow, by our tests."], "caution": "Some of these results are doubtful; see the notes after them.", "structure": {"cell": {"a": 4.891, "b": 5.16, "c": 9.853, "alpha": 91.16, "beta": 90.99, "gamma": 99.23}, "sites": [["Hf", "2i", 0.2148, 0.2923, 0.228], ["Ti", "2i", 0.2172, 0.2761, 0.7245], ["Ti", "2i", 0.2349, 0.7904, 0.5234], ["Ti", "2i", 0.2372, 0.7901, 0.0265], ["O", "2i", 0.0377, 0.0412, 0.3764], ["O", "2i", 0.0461, 0.0427, 0.8702], ["O", "2i", 0.0598, 0.5562, 0.3781], ["O", "2i", 0.0687, 0.5327, 0.881], ["O", "2i", 0.4231, 0.6312, 0.6524], ["O", "2i", 0.4411, 0.1368, 0.5934], ["O", "2i", 0.4409, 0.6567, 0.1605], ["O", "2i", 0.4441, 0.1448, 0.0863]], "relaxed_in": "r²SCAN", "starting_structure": "an ordered model of a disordered alloy, made by putting other elements into a structure from the Materials Project or the Crystallography Open Database and relaxing it with the learned potential PET-OMat"}, "values": {"host_band_gap_eV": 4.06, "stable_charges": [1, -1], "transition_levels": [{"charges": "+1/-1", "above_valence_band_eV": 1.0, "below_conduction_band_eV": 3.05}]}, "ground_state": {"method": "r²SCAN", "program": "our DFT code", "energy_above_hull_meV_per_atom": 50, "magnetic_order": "none"}, "notes_on_the_results": {"notes": ["As the Fermi level rises through the gap, the defect's charge goes from +1 to −1. (+1/−1) lies 1.00 eV above the valence-band top and 3.05 eV below the conduction-band bottom. It takes more than one electron at once (negative U), and there the charge 0 lies 0.27 eV higher.", "Counting from the valence-band top, the study from r²SCAN's energies, in the same gap, has (+1/−1) at 0.83 eV.", "At a charge of −1, it has 6 O at 1.87 to 2.07 Å, where Ti had 6 O at 1.84 to 2.26 Å. At a charge of +1, it has 6 O at 1.82 to 2.05 Å, where Ti had 5 O at 1.84 to 2.01 Å, and lies 0.4 Å off the site, and one O atom has moved 0.9 Å off its site.", "At a charge of +1, HSE06 leaves a force of 0.9 eV/Å, net of any in the perfect cell, on an atom, so that state might gain up to some tenths of an eV by relaxing."]}, "run_times": {"this_property": ["Our DFT code, r²SCAN single point (24 atoms, 40 k-points): 13 s on 4 vCPUs (AMD EPYC).", "Our DFT code, HSE06 single point with band energies (24 atoms, 50 k-points, bands at 5 k-points): 3.5 min on 16 vCPUs (AMD EPYC).", "Our DFT code, r²SCAN single point with band energies (24 atoms, 96 k-points, bands at 4 k-points): 9 s on 16 vCPUs (AMD EPYC).", "Our DFT code, r²SCAN DFPT Γ-point phonons, permittivity and Born charges with their ground state (24 atoms, 64 k-points, 64-point k-mesh for the density and further k-points of its own for the field's response): 1.7 min on 16 vCPUs (AMD EPYC).", "pydefect, finite-size charge corrections, 20 runs: 2 to 4 s each on 4 vCPUs, summing to 49 s.", "Its runs, timed or not, include those on the perfect crystal, and the semilocal search for the defect's structures."]}}